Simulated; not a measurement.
{"formula": "YS2Br2", "space_group": "P-1", "property": "spin–orbit splittings at the band edges", "method": {"name": "r²SCAN with spin–orbit coupling", "program": "dft", "known_error": "In our tests on 11 semiconductors with no atom heavier than tellurium, r²SCAN's split-off energies were typically 5% under the measured ones (in Carrier and Wei, arXiv:cond-mat/0403409), while its gaps are usually too narrow, and its spin splittings have had only one test against measurement (Sakano et al., arXiv:1205.3005)."}, "notes": ["The bands, and so the gap, were made self-consistent with spin–orbit coupling, with no atom moved.", "The crystal has an inversion, which with time reversal keeps every level twofold, so no band's spins are split.", "Coordinates of k are in the reciprocal axes of the conventional cell.", "The remaining notes are on the crystal's structure and ground state.", "The gap in r²SCAN+rVV10 is typically 20 to 30% too narrow, by our tests."], "structure": {"cell": {"a": 7.267, "b": 7.616, "c": 7.511, "alpha": 117.7, "beta": 88.95, "gamma": 118.51}, "sites": [["Y", "2i", 0.1656, 0.3327, -0.0017], ["S", "2i", 0.0487, 0.1575, 0.2689], ["S", "2i", 0.2134, 0.9632, 0.9359], ["Br", "2i", 0.1464, 0.7192, 0.2787], ["Br", "2i", 0.4129, 0.3918, 0.7202]], "relaxed_in": "r²SCAN+rVV10", "starting_structure": "a calculated one from the Open Quantum Materials Database"}, "values": {"r²SCAN_gap_without_the_coupling_eV": 1.72, "r²SCAN_gap_with_the_coupling_eV": 1.71, "valence_top_at": "near k = (0.08, 0.37, −0.5)", "conduction_bottom_at": "near k = (−0.08, 0.17, 0.08)", "valence_spin_splitting_meV": 0, "valence_spin_splitting_coefficient_α_eV_Å": 0, "conduction_spin_splitting_meV": 0, "conduction_spin_splitting_coefficient_α_eV_Å": 0}, "ground_state": {"method": "r²SCAN+rVV10", "program": "dft", "energy_above_hull_meV_per_atom": 57, "magnetic_order": "none"}, "notes_on_the_results": {"notes": ["Without the coupling, neither edge is a threefold level that lies clear of the other bands, so no split-off energy is given."]}, "run_times": {"this_property": ["r²SCAN single point (10 atoms, 36 k-points): 8 s on 4 vCPUs (Intel Xeon).", "r²SCAN single point (10 atoms, 5×5×5 k-mesh): 8 s on 16 vCPUs (Intel Xeon).", "r²SCAN single point with band energies, 2 runs (10 atoms, 36 k-points): 4 s (bands at 155 k-points) and 9 s (bands at 69 k-points) on 16 vCPUs.", "r²SCAN+SOC single point with band energies (10 atoms, 36 k-points, with a search for the band edges over many further k-points): 8 s on 16 vCPUs (Intel Xeon).", "Together these used 8.3 vCPU-minutes."]}}